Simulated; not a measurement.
{"formula": "ScPdPtAu", "space_group": "I-4m2", "property": "Mössbauer parameters", "of": {"nucleus": "197Au"}, "method": {"name": "r²SCAN", "program": "dft", "known_error": "Those of linear gold(I) were 11 to 38% too small, and those of square-planar gold(III) up to 1.9 mm/s off, most of all where the measured one is near zero."}, "notes": ["Spin–orbit coupling is left out, which can move the gradients at and beside Pt and Au. In our tests it moved some heavy elements' by next to nothing, and Bi's in Bi₂Se₃ by over half.", "The line was fitted to shifts from −1.47 to +2.45 mm/s, so one outside that range may be further off."], "values": {"sites": {"Au": {"isomer_shift_mm_per_s": null, "quadrupole_splitting_mm_per_s": -2.49, "Vzz_1e21_V_per_m2": -23.4, "asymmetry": 0, "Vzz_axis": "along c"}}}, "structure": {"cell": {"a": 4.1, "c": 7.856}, "sites": [["Sc", "2a", 0, 0, 0], ["Pd", "2c", 0, 0.5, 0.25], ["Pt", "2d", 0, 0.5, 0.75], ["Au", "2b", 0, 0, 0.5]], "relaxed_in": "r²SCAN", "starting_structure": "a calculated one from the Alexandria database"}, "ground_state": {"method": "r²SCAN", "program": "dft", "energy_above_hull_meV_per_atom": 41, "magnetic_order": "none"}, "notes_on_the_results": {"notes": ["The parameters are for atoms at rest. Velocities are for the γ ray of 77.3 keV. The splitting has the sign of eQVzz, for the ground level's tabulated quadrupole moment Q of +547 mb (Stone, IAEA, INDC(NDS)-0833, 2021).", "At Au the isomer shift comes out as +3.08 mm/s.", "By Löwdin's projections in the DFT code, Au's d orbitals hold 9.66 electrons, and dxy + dx²−y² − (dxz + dyz)/2 − dz² is −0.03, with z along the axis of Vzz. These counts move charge from anions to cations, so they compare only between sites with like neighbours, and to about 0.03 electron. A positive imbalance makes Vzz more positive, but uneven p orbitals, which aren't counted, often outweigh it.", "The isomer shift is against a source in Pt, from the density at the nucleus by a straight line that is fitted to the measured shifts of 12 sites. It misses those by nearly a fifth of their range, so the shift isn't given as a value."]}, "run_times": {"this_property": ["r²SCAN single point with electric field gradients (4 atoms, 16,000 k-points): 5.8 min on 4 vCPUs (Intel Xeon).", "r²SCAN single point with electric field gradients on a coarser k-mesh as a check (4 atoms, 6,400 k-points): 86 s on 4 vCPUs (Intel Xeon).", "r²SCAN single point (4 atoms, 3,456 k-points): 27 s on 4 vCPUs (AMD EPYC).", "Together these used 31 vCPU-minutes."]}}